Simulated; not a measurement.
{"formula": "HfN", "space_group": "Fm-3m", "property": "sound speeds, the Debye temperature, and rough estimates of the thermal conductivity", "method": {"name": "Christoffel's equation for sound, starting from the crystal as relaxed in optB88-vdW", "program": "VASP 6.6.1", "run_in": "optB88-vdW", "by_quantity": ["Debye temperature, longitudinal speed of sound, transverse speed of sound: optB88-vdW, from the elastic constants"], "in_general": "The elastic constants, from strained cells in the ground state's own method, give the speeds and the Debye temperature. Cahill's model gives the conductivity of a glass, and Slack's formula a rough one for the crystal, with no scattering calculated and the anharmonicity guessed from Poisson's ratio. In our test on 51 measured crystals, with r²SCAN's elastic constants, Slack's was typically off by a factor of 2.6, either way. The ground state's own program gives the stresses. Our own scripts fit the elastic constants to them, and apply the published formulas."}, "values": {"longitudinal_sound_speed_of_a_polycrystal_in_km/s": 5.95, "shear_sound_speed_of_a_polycrystal_in_km/s": 3.36, "Debye_mean_of_the_sound_speeds_in_km/s": 3.69, "highest_sound_speed_in_any_direction_in_km/s": 6.64, "lowest_sound_speed_in_any_direction_in_km/s": 2.87, "acoustic_impedance_of_a_polycrystal_in_MRayl": 81.2, "Debye_temperature_from_the_elastic_constants_in_K": 483, "least_lattice_thermal_conductivity_at_300_K_by_Cahill's_model_in_W/(m_K)": 1.16, "lattice_thermal_conductivity_at_300_K_by_Slack's_formula_in_W/(m_K)": null}, "structure": {"cell": {"a": 4.542}, "sites": [["Hf", "4a", 0, 0, 0], ["N", "4b", 0.5, 0.5, 0.5]], "relaxed_in": "optB88-vdW", "starting_structure": "a measured one from the Crystallography Open Database"}, "notes_on_the_results": {"notes": ["Sound, from the elastic constants by VASP's optB88-vdW: in a polycrystal 5.95 km/s lengthwise and 3.36 in shear, from a bulk modulus of 278 GPa, a shear modulus of 154 GPa and a density of 13.65 g/cm³. Its acoustic impedance is 81.2 MRayl.", "The three waves' speeds in km/s are 6.64, 2.87 and 2.87 along a. Over all directions they range from 2.87 to 6.64.", "Debye temperature: 483 K, from a mean speed of 3.69 km/s, which is over the single crystal's directions and weights the slowest waves most.", "Cahill's model gives 1.16 W/(m K) at 300 K for the conductivity that its lattice would have as a glass, which is roughly the least that it could have.", "In optB88-vdW it is a metal, whose electrons carry and scatter heat, so Slack's estimate is left out."]}, "run_times": {"this_calculation": ["The learned potential PET-OMat, finite-difference Hessian to precondition DFT's relaxation, 2 runs (2 atoms): 1 s each on 4 vCPUs (AMD EPYC).", "VASP, optB88-vdW relaxation in a fixed cell for the elastic constants, 2 runs (2 atoms, 25×25×25 k-mesh, 1 step): 63 to 87 s each on 16 vCPUs (AMD EPYC).", "Together these used 40 vCPU-minutes."]}}